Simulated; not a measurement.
{"formula": "La6Pt5Cu", "space_group": "P-1", "property": "Bader charges", "method": {"name": "r²SCAN, with Bader's analysis of the density", "program": "our DFT code", "known_error": "In our tests on over 100 crystals, our DFT code's and VASP's mean charges of an element differed by 0.01 e in the median, and by about 0.3 e at most, in perchlorates, where our DFT code's match a calculation with all the electrons."}, "notes": ["Sites are numbered by element in the order of the structure's list, and are given only where an element's atoms differ by 0.05 e or more.", "A Bader charge is not an oxidation state: in a salt it's usually smaller, and in an alloy it also counts how the atoms share the space.", "Our own script averages the atoms' charges, and gives any maximum of the density on a bond between two like atoms of a non-metal or metalloid to those atoms.", "Electrons between the atoms, as in an electride, count as an atom's unless the density has a maximum there.", "The values leave out spin–orbit coupling."], "structure": {"cell": {"a": 5.595, "b": 7.886, "c": 7.939, "alpha": 101.29, "beta": 105.55, "gamma": 110.43}, "sites": [["La", "2i", 0.095, 0.775, 0.2815], ["La", "2i", 0.3015, 0.9449, 0.7661], ["La", "2i", 0.3829, 0.4172, 0.2319], ["Pt", "1a", 0, 0, 0], ["Pt", "2i", 0.2149, 0.636, 0.9361], ["Pt", "2i", 0.3005, 0.1904, 0.5042], ["Cu", "1g", 0, 0.5, 0.5]], "relaxed_in": "r²SCAN", "starting_structure": "a calculated one from the Alexandria database"}, "values": {"mean_charges_e": {"La": 1.45, "Pt": -1.61, "Cu": -0.64}, "charges_of_unlike_sites_e": {"La1": 1.41, "La2": 1.41, "La3": 1.52, "Pt1": -1.6, "Pt2": -1.54, "Pt3": -1.69}, "mean_basin_volumes_Å3": {"La": 21.8, "Pt": 29.5, "Cu": 21.4}}, "ground_state": {"method": "r²SCAN", "program": "our DFT code", "energy_above_hull_meV_per_atom": 104, "magnetic_order": "none"}, "run_times": {"this_property": ["Our DFT code, r²SCAN single point with Bader charges (12 atoms, 324 k-points): 31 s on 16 vCPUs (AMD EPYC)."]}}